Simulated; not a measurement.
{"formula": "Na3Tl5", "space_group": "I4/mmm", "property": "orbital make-up of the electronic states", "method": {"name": "r²SCAN, with Löwdin's projections of the states", "program": "our DFT code", "known_error": "In our tests on 61 crystals, our DFT code and VASP agreed within 0.05 eV on a centre and 1 point on a share nine times in ten, but another choice of orbitals often changes a share by 10 to 60% of itself, and typically moves a centre by 0.1 eV, or by 0.3 for an early metal's d and 0.7 for a metal's p."}, "notes": ["Our DFT code projects the states on free atoms' orbitals, made orthogonal by Löwdin's method, and our own script averages over energy, so counts and shares are approximate.", "A shell's centre is the mean energy of the middle 80% of its filled states, over all its element's atoms, and its marks are the means around their 10% and 90% points. Its count includes its share of the bonds, so a formally empty shell has one too.", "Energies are from the Fermi level, and states are counted down to −17 eV. A shell may have gaps between its marks, so its centre is a mean and needn't be a level. Weight in a distant band can pull a mark far out, and the centre too.", "Densities of states are of both spins, and are converged to about 5%, except beside narrow peaks and in dips. Those at the Fermi level are averaged over about 0.1 eV, so beside a steep edge they take in its tail.", "The rest of the states lies in shells that aren't named, such as most elements' outer s, or in no orbital, as between the atoms. Most metals' empty p shells aren't projected on, so their neighbours' counts and shares take in part of that weight.", "These states are calculated without spin–orbit coupling, which would split Tl 6p."], "caution": "The crystal's structure or ground state is in some doubt; see the notes after the results.", "structure": {"cell": {"a": 6.762, "c": 9.699}, "sites": [["Na", "2a", 0, 0, 0], ["Na", "4c", 0, 0.5, 0], ["Tl", "2b", 0, 0, 0.5], ["Tl", "8f", 0.25, 0.25, 0.25]], "relaxed_in": "r²SCAN", "starting_structure": "a calculated one, made by putting other elements into a structure from the Materials Project or the Crystallography Open Database and relaxing it with the learned potential PET-OMat"}, "values": {"filled_shells": {"Tl 6s": {"electrons_per_atom": 1.6, "centre_eV": -6.1, "lower_mark_eV": -8.5, "upper_mark_eV": -3.1}, "Tl 6p": {"electrons_per_atom": 1.9, "centre_eV": -2.23, "lower_mark_eV": -7.3, "upper_mark_eV": -0.3}}, "states_at_the_fermi_level_per_eV_per_atom": 0.45, "mean_states_per_eV_per_atom_in_ranges_from_the_fermi_level": {"−1.5 to 0 eV": 0.45, "−0.3 to 0 eV": 0.51, "0 to 0.3 eV": 0.47, "0 to 1.5 eV": 0.42}, "shares_at_the_fermi_level_percent": {"Tl 6p": 85, "Tl 6s": 10, "the rest": 5}, "states_at_the_fermi_level_per_eV_per_atom_of_its_element": {"Tl 6s": 0.074, "Tl 6p": 0.61}}, "ground_state": {"method": "r²SCAN", "program": "our DFT code", "energy_above_hull_meV_per_atom": 29, "magnetic_order": "none"}, "notes_on_the_results": {"notes": ["Within 1.5 eV of the Fermi level the density of states, per eV and atom and averaged over about 0.1 eV, is highest (0.53) at −0.20 eV. Within 1.5 eV of the Fermi level it is lowest (0.33) at −1.30 eV.", "The remaining notes are on the crystal's structure and ground state.", "Another structure of this formula, one from Alexandria in space group Cmmm, lies 10 meV per atom below the crystal."]}, "run_times": {"this_property": ["Our DFT code, r²SCAN single point with density of states (8 atoms, 8×8×8 k-mesh, 14×14×14 k-mesh for the density of states): 36 s on 16 vCPUs (Intel Xeon)."]}}